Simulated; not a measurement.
{"material": "amorphous Si₀.₆La₀.₄O₁.₈ on monolayer MoTe₂", "family": "amorphous insulators on monolayer channels", "design": {"channel": "MoTe2", "host": "Si", "guest": "La", "share": 0.4, "nitrogen": 0}, "what": "one periodic stack of amorphous Si₀.₆La₀.₄O₁.₈ and monolayer MoTe₂, with two interfaces", "formula": "La20Mo12H8O94Si30Te24", "method": "A stack is periodic, with one perfect trigonal prismatic sheet of 12 formula units between the two faces of a film of the insulator. The film was melted and quenched alone by the learned potential PET-MAD, with every mass set to 25 u, and four hydrogens on each face, which extra anions balance (two H₂O in an oxide). Restraints kept it within 21 Å, the anions apart, and each hydrogen on an anion near its face. That potential, with D3's dispersion, laid the sheet on the film and set the stack's height. Then r²SCAN+rVV10 relaxed its atoms for up to about eight steps at Γ, and r²SCAN at one other k-point lined up the sheet and the film's middle by the potentials at their atoms. The insulator's edges are medians over 6 cells of the glass alone, which PET-MAD quenched and r²SCAN relaxed. They are from PBE0 with 1/ε∞ of exact exchange, in one snapshot of PET-MAD's zero-point and 300 K vibrations. The sheet is cut from the 2H crystal, as r²SCAN+rVV10 relaxes that. Its edges are the free sheet's in HSE06, each moved as spin–orbit coupling moves r²SCAN's. The code is our DFT code, but for the crystal, the spin–orbit shifts and the glass's ε∞, which are VASP's.", "check_against_measurements": {"summary": "This method failed its check, against 20 barriers for holes by photoemission on MoS₂ and WS₂ of one or more layers. A change of insulator was 1.31 eV off (root mean square), where 0.5 was allowed and predicting no change gives 1.28. The values were 1.0 eV off, and the worst, one each of TiO₂ and ZnO, 2.5 eV. Three changes of channel on silica were 0.95 eV off, against 0.57. Six conduction edges by internal photoemission were from 0.4 eV too low to 1.4 eV too high. These figures are from before hydrogen was tethered to the anions in the melt. The channel's gap, which the barrier for electrons subtracts, is unchecked, as are the density, the permittivity and the bonds.", "properties": {}}, "caveats": ["The barriers rest on the dipoles of the film's faces, which the potential and the assumed amount of hydrogen set, and the standard errors leave that out. The potential feels no long-range field, and nothing keeps a film unpolarised. So a stack's barriers are for the film's middle, between faces whose own can differ by 2 eV. An insulator that is grown on a sheet may meet it quite differently, and its screening of the sheet's gap isn't included.", "A stack has a gap if r²SCAN gives it over 0.3 eV at its one k-point. The others are averaged in, and the mean is unsound if they are the majority.", "By our own rule, a cell is partly crystallised if its cations' strongest Bragg peak is over half a perfect crystal's. Glassy ones have 0.15 to 0.4 of it, and some lie between.", "The hybrid's gaps of these glasses can miss those of real films by about 2 eV either way. Silica's is 9.9 eV against a measured 8.9 (Afanas'ev and Stesmans, 2000).", "The quick quench leaves defects in some films, such as molecules of water, or silicon with under four anions."], "against_photoemission": "This very pair wasn't compared. In the check's SiO₂ on multilayer MoTe₂, the insulator's conduction edge over the channel's valence edge is 0.28 eV below one group's measured value. This design may miss by another amount.", "this_stack": {"electron_barrier_ev": 3.081, "hole_barrier_ev": 2.899, "r2scan_gap_at_one_k_point_ev": 1.52}, "mean_of_all_stacks": {"electron_barrier_ev": 2.613, "hole_barrier_ev": 3.368, "percent_with_a_gap": 100.0}, "partly_crystallised": false, "strongest_bragg_peak_of_the_cations": 0.138, "closest_pair_across_without_hydrogen": {"atoms": "Te–O", "angstrom": 3.16}, "hydrogens_on_no_anion": 0, "oxygens_with_two_or_more_hydrogens": 0, "silicons_with_under_four_anions": 0, "quench_ps": 15.6, "structure_from_learned_potential": {"lattice_angstrom": [[12.271, 0.0, 0.0], [-6.135, 10.627, 0.0], [0.0, 0.0, 26.51]], "sites_fractional": [["Mo", 0.1347, 0.6363, 0.0603], ["Te", 0.8, 0.3041, 0.9919], ["Te", 0.801, 0.3041, 0.1277], ["Mo", 0.3019, 0.9713, 0.0608], ["Te", 0.9682, 0.6367, 0.9925], ["Te", 0.9673, 0.6365, 0.1277], ["Mo", 0.1347, 0.1351, 0.0603], ["Te", 0.7992, 0.7997, 0.9921], ["Te", 0.8004, 0.8035, 0.1275], ["Mo", 0.2984, 0.4689, 0.0611], ["Te", 0.9678, 0.1356, 0.9923], ["Te", 0.9617, 0.1338, 0.1237], ["Mo", 0.4667, 0.8033, 0.0607], ["Te", 0.1354, 0.4706, 0.9919], ["Te", 0.1319, 0.4692, 0.1288], ["Mo", 0.4687, 0.3028, 0.0619], ["Te", 0.1352, 0.9698, 0.9926], ["Te", 0.1341, 0.9698, 0.1286], ["Mo", 0.6335, 0.6353, 0.061], ["Te", 0.3019, 0.3015, 0.9946], ["Te", 0.3009, 0.3031, 0.1284], ["Mo", 0.7962, 0.9658, 0.0587], ["Te", 0.4656, 0.6345, 0.9943], ["Te", 0.4667, 0.636, 0.1287], ["Mo", 0.6341, 0.1372, 0.0599], ["Te", 0.3014, 0.8044, 0.9924], ["Te", 0.3006, 0.8034, 0.1281], ["Mo", 0.8003, 0.47, 0.0602], ["Te", 0.4672, 0.1382, 0.9929], ["Te", 0.4694, 0.1366, 0.129], ["Mo", 0.9678, 0.8038, 0.0601], ["Te", 0.6323, 0.4685, 0.9931], ["Te", 0.6355, 0.4704, 0.1294], ["Mo", 0.9675, 0.3059, 0.0593], ["Te", 0.6306, 0.9686, 0.9914], ["Te", 0.6338, 0.9702, 0.1276], ["La", 0.9045, 0.3919, 0.7917], ["O", 0.6415, 0.4827, 0.4398], ["O", 0.5342, 0.6651, 0.6224], ["O", 0.1673, 0.5117, 0.4615], ["O", 0.2577, 0.4142, 0.263], ["La", 0.5503, 0.4839, 0.6595], ["Si", 0.4286, 0.287, 0.5612], ["O", 0.6399, 0.8468, 0.4226], ["O", 0.8422, 0.8522, 0.7458], ["O", 0.3046, 0.4151, 0.8934], ["La", 0.9213, 0.8706, 0.5642], ["O", 0.049, 0.3194, 0.3119], ["La", 0.4581, 0.2465, 0.3225], ["O", 0.5511, 0.9668, 0.7675], ["O", 0.8538, 0.5836, 0.3979], ["Si", 0.742, 0.5539, 0.7781], ["O", 0.3214, 0.5251, 0.8067], ["O", 0.1862, 0.6399, 0.679], ["O", 0.6624, 0.9067, 0.6898], ["O", 0.1829, 0.5674, 0.3073], ["Si", 0.0351, 0.5003, 0.4397], ["O", 0.7425, 0.5063, 0.6194], ["Si", 0.1353, 0.22, 0.5551], ["Si", 0.0017, 0.1899, 0.8239], ["O", 0.5862, 0.7706, 0.7919], ["O", 0.2918, 0.3849, 0.4542], ["O", 0.9598, 0.4571, 0.7089], ["O", 0.951, 0.0402, 0.8228], ["O", 0.0426, 0.2719, 0.4373], ["O", 0.7914, 0.216, 0.3166], ["O", 0.874, 0.8615, 0.4731], ["O", 0.6539, 0.5923, 0.8096], ["O", 0.2662, 0.6882, 0.5815], ["O", 0.3765, 0.0319, 0.7498], ["O", 0.7369, 0.4094, 0.5312], ["Si", 0.519, 0.0555, 0.7346], ["O", 0.028, 0.8249, 0.4078], ["Si", 0.1592, 0.3725, 0.4687], ["Si", 0.2467, 0.6091, 0.8124], ["La", 0.6894, 0.0281, 0.6219], ["O", 0.8588, 0.9732, 0.3757], ["O", 0.0747, 0.0445, 0.4269], ["O", 0.5184, 0.6343, 0.8734], ["O", 0.2811, 0.2473, 0.5474], ["Si", 0.0488, 0.5454, 0.3274], ["O", 0.0563, 0.678, 0.341], ["O", 0.4649, 0.2068, 0.524], ["Si", 0.1037, 0.1124, 0.6514], ["Si", 0.7421, 0.695, 0.3088], ["O", 0.3814, 0.9859, 0.8492], ["La", 0.4673, 0.7282, 0.7073], ["O", 0.4126, 0.355, 0.3759], ["O", 0.8909, 0.6275, 0.7893], ["Si", 0.3676, 0.5491, 0.8665], ["O", 0.3143, 0.0372, 0.3526], ["Si", 0.1477, 0.6205, 0.6178], ["O", 0.0675, 0.6481, 0.4411], ["O", 0.7172, 0.8732, 0.5732], ["O", 0.0901, 0.8994, 0.5031], ["Si", 0.7022, 0.5027, 0.5604], ["Si", 0.3684, 0.8336, 0.566], ["La", 0.917, 0.632, 0.6779], ["La", 0.6532, 0.2767, 0.4567], ["O", 0.7213, 0.5562, 0.7185], ["O", 0.201, 0.1341, 0.2787], ["O", 0.5184, 0.044, 0.6745], ["O", 0.6968, 0.9855, 0.8569], ["La", 0.2868, 0.3436, 0.7508], ["O", 0.4879, 0.327, 0.7294], ["O", 0.4459, 0.2123, 0.8148], ["Si", 0.7081, 0.8879, 0.3673], ["La", 0.0969, 0.2246, 0.2333], ["La", 0.0489, 0.9791, 0.3355], ["O", 0.4313, 0.2793, 0.2394], ["O", 0.6645, 0.9754, 0.3376], ["Si", 0.5699, 0.7585, 0.5749], ["La", 0.9954, 0.8743, 0.8054], ["La", 0.8897, 0.0802, 0.4517], ["O", 0.9161, 0.4052, 0.4725], ["O", 0.9499, 0.0387, 0.2718], ["O", 0.3342, 0.9361, 0.5876], ["O", 0.4554, 0.0922, 0.4342], ["O", 0.4707, 0.5866, 0.4157], ["Si", 0.0955, 0.4799, 0.6883], ["Si", 0.1982, 0.4416, 0.311], ["O", 0.4283, 0.256, 0.6209], ["O", 0.5191, 0.7025, 0.5194], ["O", 0.6704, 0.7651, 0.3331], ["O", 0.021, 0.0922, 0.532], ["Si", 0.9255, 0.8816, 0.6949], ["O", 0.7659, 0.8008, 0.8573], ["O", 0.1558, 0.4147, 0.7186], ["Si", 0.0181, 0.911, 0.454], ["O", 0.4368, 0.5338, 0.7127], ["O", 0.9435, 0.2404, 0.8707], ["La", 0.4748, 0.8732, 0.8484], ["Si", 0.9177, 0.3071, 0.2853], ["O", 0.9614, 0.0258, 0.6762], ["O", 0.9234, 0.2599, 0.2301], ["O", 0.8651, 0.7852, 0.6483], ["Si", 0.7047, 0.4924, 0.385], ["La", 0.4095, 0.7359, 0.4396], ["O", 0.6955, 0.6554, 0.2504], ["O", 0.3265, 0.7358, 0.7817], ["La", 0.6593, 0.6731, 0.4656], ["O", 0.8903, 0.7793, 0.3154], ["O", 0.1269, 0.0155, 0.617], ["La", 0.3105, 0.0072, 0.4988], ["O", 0.1994, 0.0213, 0.8104], ["O", 0.9399, 0.4517, 0.2885], ["Si", 0.4161, 0.0117, 0.3805], ["Si", 0.5541, 0.2887, 0.772], ["O", 0.0877, 0.464, 0.6247], ["O", 0.542, 0.4379, 0.5591], ["O", 0.3811, 0.8699, 0.3922], ["Si", 0.6305, 0.7007, 0.8307], ["O", 0.1074, 0.2223, 0.6158], ["O", 0.0143, 0.4668, 0.3804], ["O", 0.2661, 0.4546, 0.3643], ["Si", 0.6885, 0.1131, 0.3551], ["O", 0.0409, 0.8626, 0.7158], ["La", 0.9097, 0.3872, 0.5589], ["O", 0.687, 0.4047, 0.7958], ["O", 0.7594, 0.6447, 0.5397], ["O", 0.2105, 0.1679, 0.6941], ["La", 0.7624, 0.9864, 0.7656], ["O", 0.7929, 0.1912, 0.5696], ["O", 0.305, 0.6419, 0.8738], ["O", 0.6748, 0.5579, 0.3381], ["O", 0.132, 0.3408, 0.5297], ["O", 0.0305, 0.6364, 0.6035], ["O", 0.4993, 0.8479, 0.5897], ["O", 0.9214, 0.2141, 0.779], ["O", 0.7306, 0.1458, 0.4137], ["O", 0.098, 0.534, 0.8116], ["O", 0.3753, 0.8507, 0.506], ["O", 0.1511, 0.2719, 0.8224], ["O", 0.6639, 0.349, 0.372], ["Si", 0.0, 0.6847, 0.396], ["O", 0.5473, 0.0964, 0.3455], ["O", 0.6154, 0.2024, 0.7527], ["Si", 0.3682, 0.4435, 0.4007], ["La", 0.3208, 0.0583, 0.6576], ["Si", 0.3432, 0.059, 0.8096], ["H", 0.2786, 0.1743, 0.258], ["H", 0.7454, 0.7196, 0.2262], ["H", 0.4352, 0.3583, 0.2327], ["H", 0.8646, 0.0195, 0.277], ["H", 0.7676, 0.8791, 0.867], ["H", 0.7557, 0.0595, 0.8754], ["H", 0.9791, 0.2502, 0.9041], ["H", 0.2386, 0.349, 0.8705]]}, "structure_after_r2scan": {"lattice_angstrom": [[12.271, 0.0, 0.0], [-6.135, 10.627, 0.0], [0.0, 0.0, 26.51]], "sites_fractional": [["Mo", 0.0856, 0.5853, 0.0569], ["Te", 0.7496, 0.2515, 0.9882], ["Te", 0.7503, 0.2519, 0.1256], ["Mo", 0.2478, 0.9175, 0.0574], ["Te", 0.9169, 0.5848, 0.9898], ["Te", 0.9163, 0.5842, 0.1242], ["Mo", 0.0836, 0.0808, 0.0569], ["Te", 0.7489, 0.749, 0.9893], ["Te", 0.7501, 0.7505, 0.1254], ["Mo", 0.2472, 0.4158, 0.0572], ["Te", 0.9151, 0.0826, 0.9903], ["Te", 0.9136, 0.0833, 0.1225], ["Mo", 0.4157, 0.7546, 0.0583], ["Te", 0.0849, 0.4191, 0.9887], ["Te", 0.0827, 0.4188, 0.1252], ["Mo", 0.4202, 0.2538, 0.0573], ["Te", 0.0835, 0.9173, 0.9881], ["Te", 0.0826, 0.9168, 0.1261], ["Mo", 0.5855, 0.5826, 0.0578], ["Te", 0.2495, 0.2489, 0.9898], ["Te", 0.2518, 0.2501, 0.1236], ["Mo", 0.7446, 0.9132, 0.0568], ["Te", 0.4171, 0.5864, 0.993], ["Te", 0.4161, 0.5839, 0.1252], ["Mo", 0.5855, 0.0846, 0.0568], ["Te", 0.2502, 0.7534, 0.9893], ["Te", 0.2484, 0.7521, 0.1261], ["Mo", 0.7474, 0.4159, 0.0567], ["Te", 0.4168, 0.085, 0.9898], ["Te", 0.4183, 0.0851, 0.1248], ["Mo", 0.9177, 0.7538, 0.057], ["Te", 0.5832, 0.4181, 0.9882], ["Te", 0.5851, 0.4174, 0.1265], ["Mo", 0.9163, 0.2547, 0.0566], ["Te", 0.5802, 0.916, 0.9889], ["Te", 0.583, 0.9187, 0.126], ["La", 0.9204, 0.4056, 0.7945], ["O", 0.6581, 0.4905, 0.4453], ["O", 0.5488, 0.6771, 0.6227], ["O", 0.1862, 0.526, 0.4618], ["O", 0.2541, 0.4193, 0.2582], ["La", 0.5672, 0.4954, 0.6601], ["Si", 0.4413, 0.2965, 0.5634], ["O", 0.6455, 0.8537, 0.4177], ["O", 0.8572, 0.8625, 0.7469], ["O", 0.3316, 0.4237, 0.8932], ["La", 0.9279, 0.8827, 0.5647], ["O", 0.0511, 0.3297, 0.3108], ["La", 0.462, 0.2579, 0.3199], ["O", 0.5692, 0.9806, 0.7692], ["O", 0.8686, 0.5843, 0.3987], ["Si", 0.7592, 0.5662, 0.7792], ["O", 0.3427, 0.5366, 0.8089], ["O", 0.1956, 0.6591, 0.6786], ["O", 0.6793, 0.9232, 0.691], ["O", 0.1925, 0.5778, 0.3063], ["Si", 0.0535, 0.5161, 0.4407], ["O", 0.7594, 0.5236, 0.6183], ["Si", 0.1497, 0.2318, 0.5561], ["Si", 0.0201, 0.2051, 0.8231], ["O", 0.6044, 0.7836, 0.7924], ["O", 0.2994, 0.3875, 0.4518], ["O", 0.976, 0.4708, 0.7109], ["O", 0.9697, 0.0555, 0.8223], ["O", 0.0506, 0.2855, 0.4408], ["O", 0.7952, 0.2351, 0.3189], ["O", 0.8799, 0.8745, 0.473], ["O", 0.6706, 0.6053, 0.8101], ["O", 0.2762, 0.6973, 0.5802], ["O", 0.3919, 0.043, 0.7529], ["O", 0.7459, 0.4209, 0.531], ["Si", 0.5337, 0.0671, 0.7365], ["O", 0.0293, 0.8313, 0.4083], ["Si", 0.1732, 0.3843, 0.47], ["Si", 0.2651, 0.6178, 0.8138], ["La", 0.6975, 0.043, 0.6221], ["O", 0.8671, 0.9901, 0.3748], ["O", 0.0827, 0.0544, 0.427], ["O", 0.5399, 0.6516, 0.8754], ["O", 0.2933, 0.2511, 0.5477], ["Si", 0.0611, 0.5589, 0.3284], ["O", 0.0715, 0.6927, 0.3422], ["O", 0.4804, 0.2168, 0.5269], ["Si", 0.1178, 0.124, 0.6525], ["Si", 0.7544, 0.7111, 0.3118], ["O", 0.3989, 0.9955, 0.8517], ["La", 0.4868, 0.7406, 0.7082], ["O", 0.4315, 0.3741, 0.3749], ["O", 0.9075, 0.6406, 0.791], ["Si", 0.3889, 0.5613, 0.8689], ["O", 0.3166, 0.0486, 0.3513], ["Si", 0.1592, 0.6328, 0.6173], ["O", 0.0861, 0.6641, 0.4416], ["O", 0.7289, 0.8876, 0.5742], ["O", 0.0947, 0.9084, 0.5034], ["Si", 0.713, 0.5166, 0.5595], ["Si", 0.3783, 0.8446, 0.567], ["La", 0.9336, 0.6464, 0.6781], ["La", 0.6548, 0.2874, 0.4571], ["O", 0.739, 0.5656, 0.7193], ["O", 0.2033, 0.1498, 0.2776], ["O", 0.5281, 0.0524, 0.6764], ["O", 0.7153, 0.9941, 0.8593], ["La", 0.3043, 0.3579, 0.7512], ["O", 0.5018, 0.339, 0.7323], ["O", 0.4663, 0.2235, 0.818], ["Si", 0.7173, 0.9055, 0.3635], ["La", 0.0859, 0.2296, 0.2315], ["La", 0.0596, 0.9928, 0.335], ["O", 0.4331, 0.2966, 0.2373], ["O", 0.6712, 0.9943, 0.3368], ["Si", 0.5824, 0.7707, 0.5751], ["La", 0.0131, 0.8873, 0.8074], ["La", 0.8983, 0.0924, 0.4517], ["O", 0.9364, 0.4252, 0.4751], ["O", 0.95, 0.0449, 0.2715], ["O", 0.3418, 0.943, 0.5912], ["O", 0.4524, 0.1018, 0.4351], ["O", 0.4708, 0.5972, 0.4153], ["Si", 0.1127, 0.499, 0.6897], ["Si", 0.2025, 0.4489, 0.3083], ["O", 0.4398, 0.2663, 0.6232], ["O", 0.5343, 0.7168, 0.519], ["O", 0.6889, 0.7965, 0.3225], ["O", 0.0322, 0.1056, 0.5335], ["Si", 0.9409, 0.8942, 0.6959], ["O", 0.7859, 0.8169, 0.8574], ["O", 0.1834, 0.4438, 0.7197], ["Si", 0.0236, 0.9205, 0.4539], ["O", 0.4587, 0.5477, 0.7145], ["O", 0.9605, 0.2543, 0.8699], ["La", 0.4928, 0.883, 0.8488], ["Si", 0.9201, 0.3219, 0.2861], ["O", 0.9755, 0.0383, 0.6777], ["O", 0.9183, 0.2717, 0.2307], ["O", 0.879, 0.7976, 0.6494], ["Si", 0.7167, 0.5077, 0.3889], ["La", 0.4188, 0.7527, 0.4395], ["O", 0.6964, 0.6281, 0.26], ["O", 0.3432, 0.743, 0.7819], ["La", 0.6664, 0.6828, 0.4618], ["O", 0.9033, 0.7926, 0.3142], ["O", 0.1393, 0.0257, 0.6184], ["La", 0.3147, 0.0213, 0.502], ["O", 0.2178, 0.0354, 0.8144], ["O", 0.948, 0.4681, 0.2904], ["Si", 0.4175, 0.0243, 0.3806], ["Si", 0.5701, 0.3006, 0.774], ["O", 0.1021, 0.4779, 0.6262], ["O", 0.5523, 0.4483, 0.5606], ["O", 0.3869, 0.8834, 0.3912], ["Si", 0.65, 0.7151, 0.8316], ["O", 0.1252, 0.2357, 0.6171], ["O", 0.0325, 0.481, 0.3815], ["O", 0.2703, 0.4543, 0.3608], ["Si", 0.6928, 0.1292, 0.3564], ["O", 0.0573, 0.8758, 0.716], ["La", 0.9193, 0.405, 0.5601], ["O", 0.703, 0.4173, 0.7975], ["O", 0.7669, 0.6578, 0.5384], ["O", 0.2228, 0.1786, 0.6962], ["La", 0.7806, 0.9998, 0.7663], ["O", 0.8062, 0.2061, 0.5719], ["O", 0.3234, 0.6517, 0.8753], ["O", 0.6902, 0.6036, 0.3566], ["O", 0.1548, 0.3569, 0.5312], ["O", 0.0405, 0.6462, 0.6024], ["O", 0.5088, 0.8573, 0.5903], ["O", 0.9398, 0.2287, 0.778], ["O", 0.7338, 0.1577, 0.4153], ["O", 0.1163, 0.5431, 0.8148], ["O", 0.3861, 0.8675, 0.5072], ["O", 0.1696, 0.2873, 0.8225], ["O", 0.6662, 0.3668, 0.3696], ["Si", 0.0122, 0.6948, 0.3971], ["O", 0.5513, 0.1126, 0.3476], ["O", 0.6306, 0.215, 0.753], ["Si", 0.3746, 0.4531, 0.3988], ["La", 0.3311, 0.0664, 0.6609], ["Si", 0.3611, 0.0708, 0.8129], ["H", 0.2798, 0.1935, 0.2564], ["H", 0.7351, 0.6729, 0.2296], ["H", 0.4303, 0.3732, 0.2327], ["H", 0.8644, 0.0225, 0.2793], ["H", 0.7851, 0.8946, 0.8668], ["H", 0.7747, 0.0688, 0.8774], ["H", 0.0096, 0.2866, 0.9004], ["H", 0.2627, 0.3596, 0.8708]]}, "definitions": "The barrier for holes is the channel's valence edge less the insulator's, and that for electrons is the insulator's conduction edge less the channel's. By our own rule, the glass's valence edge passes over one filled level for every 20 anions, which in oxides usually puts it 0.2 to 0.7 eV under the highest, and with nitrogen can put it further. Its conduction edge passes over up to as many empty levels that are spread over fewer than ten atoms.", "run_times": ["r²SCAN and HSE06 on the channel in our DFT code, 2 runs (3 to 12 atoms): 17 to 235 s each on 16 vCPUs (AMD EPYC, Intel Xeon).", "melt, quench and vibrations of the glass with PET-MAD, 6 runs (112 atoms): 1,949 to 2,708 s each on 4 vCPUs (AMD EPYC).", "r²SCAN relaxation of the glass in our DFT code, 6 runs (112 atoms): 209 to 543 s each on 16 vCPUs (AMD EPYC).", "levels of the glass in our DFT code, once with HSE06 and twice with dielectric-dependent PBE0, 6 runs (112 atoms): 307 to 638 s each on 16 vCPUs (AMD EPYC).", "melt and quench of the film with PET-MAD, 16 runs (152 atoms): 1,329 to 2,670 s each on 4 vCPUs (AMD EPYC, Intel Xeon).", "relaxation of the sheet on the film with PET-MAD and D3, 16 runs (188 atoms): 580 to 954 s each on 4 vCPUs (AMD EPYC).", "r²SCAN+rVV10 relaxation of the stack in our DFT code, 16 runs (188 atoms): 109 to 526 s each on 16 vCPUs (AMD EPYC, Intel Xeon)."]}